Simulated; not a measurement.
{"material": "amorphous HfZnO₃ on 4H-SiC", "family": "amorphous insulators on GaN and silicon carbide", "design": {"channel": "4H-SiC", "host": "Hf", "guest": "Zn", "share": 0.5, "nitrogen": 0}, "what": "one periodic stack of amorphous HfZnO₃ and 4H-SiC(0001), with two interfaces", "formula": "Hf21Zn21C120H24O75Si120", "method": "Quenched from the melt with the learned potential PET-MAD, and partly relaxed in r²SCAN with the channel's inner planes held. The barriers use this stack's line-up, HSE06 edges for the channel, and dielectric-dependent PBE0 edges for the vibrating glass. The channel is two mirrored halves, whose backs are capped with hydrogen and face each other across a gap.", "check_against_measurements": {"summary": "Barriers for holes were compared with 18 photoemission values from three groups, mostly of simple oxides on GaN. A change of insulator within one group's values was 0.63 eV off, against 1.03 eV for predicting no change, but among the metal oxides alone it was hardly better than predicting no change. Barriers for electrons failed the same check (1.6 eV off, no better than no change), and oxynitrides, the interface's own dipole and the other properties are unchecked.", "properties": {"barrier for holes": {"bar": "missed, with an error in a change of 0.63 eV, where 0.5 was allowed and predicting no change gives 1.03", "least_change_taken_as_resolved": "0.65 eV"}}, "failed": {"barrier for electrons": "an error in a change of 1.63 eV, against a bar of 0.50 and 1.60 for predicting no change"}}, "known_limit": "Against 12 measured cases on GaN and SiC, ten of this method's conduction edges were within about 0.8 eV, as often high as low. MgO's was about 3 eV too low, and that of an oxide of Al and Ti 1.5 eV too high. So a change in the barrier for electrons between insulators was no better than predicting none.", "caveats": ["By our own rule, a cell is partly crystallised if its cations' strongest Bragg peak is over half a perfect crystal's. Glassy ones have 0.15 to 0.4 of it, and some lie between.", "The hybrid's gaps of these glasses can miss those of real films by about 2 eV either way. Silica's is 9.9 eV against a measured 8.9 (Afanas'ev and Stesmans, 2000), and MgO's barriers on GaN are 2.3 eV for holes and 0.1 for electrons, against a measured 1.2 and 2.8 (Supardan and colleagues, 2019)."], "against_photoemission": "This very pair wasn't compared. In the check's Al₂Hf₂O₇ on 4H-SiC, the insulator's conduction edge over the channel's valence edge is 0.24 eV below one group's measured value, and the barrier for holes is 1.01 eV above one group's measured value. In the check's HfO₂ on 4H-SiC, the insulator's conduction edge over the channel's valence edge is 0.23 eV above one group's measured value, and the barrier for holes is 0.57 eV above one group's measured value. This design may miss by another amount.", "quench_ps": 13.8, "partly_crystallised": false, "strongest_bragg_peak_of_the_cations": 0.212, "barriers_ev": {"electrons": 0.011, "holes": 1.863}, "r2scan_gap_at_one_k_point_ev": 2.809, "largest_force_left_ev_angstrom": 0.058, "structure_from_learned_potential": {"lattice_angstrom": [[9.228, 5.328, 0.0], [-9.228, 5.328, 0.0], [0.0, 0.0, 44.143]], "sites_fractional": [["Si", 0.0001, 0.4975, 0.6211], ["Si", 0.1651, 0.8281, 0.6219], ["Si", 0.9997, 0.9999, 0.6193], ["Si", 0.1689, 0.3341, 0.6193], ["Si", 0.3314, 0.6646, 0.6202], ["Si", 0.3279, 0.1631, 0.6224], ["Si", 0.5027, 0.4994, 0.6216], ["Si", 0.6671, 0.8312, 0.6205], ["Si", 0.4982, 0.9973, 0.6218], ["Si", 0.6673, 0.3322, 0.6229], ["Si", 0.8309, 0.6603, 0.6198], ["Si", 0.8318, 0.1655, 0.621], ["C", 0.165, 0.6639, 0.6063], ["C", 0.3317, 0.9979, 0.6079], ["C", 0.1663, 0.1653, 0.606], ["C", 0.3367, 0.5005, 0.6065], ["C", 0.4999, 0.8326, 0.6071], ["C", 0.4989, 0.33, 0.6084], ["C", 0.6663, 0.6649, 0.6062], ["C", 0.8325, 0.9998, 0.6065], ["C", 0.6648, 0.1653, 0.6077], ["C", 0.8323, 0.4953, 0.6066], ["C", 0.9992, 0.8308, 0.6073], ["C", 0.9991, 0.3308, 0.6066], ["Si", 0.1661, 0.6662, 0.5638], ["Si", 0.3331, 0.9997, 0.5644], ["Si", 0.1669, 0.1664, 0.5635], ["Si", 0.3344, 0.5004, 0.5638], ["Si", 0.5, 0.8334, 0.564], ["Si", 0.4999, 0.3326, 0.5646], ["Si", 0.6662, 0.6662, 0.5637], ["Si", 0.8331, 0.0003, 0.5637], ["Si", 0.6661, 0.1667, 0.5643], ["Si", 0.8328, 0.4987, 0.5639], ["Si", 0.0, 0.8328, 0.564], ["Si", 0.9995, 0.3328, 0.5638], ["C", 0.1667, 0.5, 0.5496], ["C", 0.3333, 0.8333, 0.5496], ["C", 0.1667, 1.0, 0.5496], ["C", 0.3333, 0.3333, 0.5496], ["C", 0.5, 0.6667, 0.5496], ["C", 0.5, 0.1667, 0.5496], ["C", 0.6667, 0.5, 0.5496], ["C", 0.8333, 0.8333, 0.5496], ["C", 0.6667, 1.0, 0.5496], ["C", 0.8333, 0.3333, 0.5496], ["C", 0.0, 0.6667, 0.5496], ["C", 0.0, 0.1667, 0.5496], ["Si", 0.1667, 0.5, 0.5067], ["Si", 0.3333, 0.8333, 0.5067], ["Si", 0.1667, 1.0, 0.5067], ["Si", 0.3333, 0.3333, 0.5067], ["Si", 0.5, 0.6667, 0.5067], ["Si", 0.5, 0.1667, 0.5067], ["Si", 0.6667, 0.5, 0.5067], ["Si", 0.8333, 0.8333, 0.5067], ["Si", 0.6667, 1.0, 0.5067], ["Si", 0.8333, 0.3333, 0.5067], ["Si", 0.0, 0.6667, 0.5067], ["Si", 0.0, 0.1667, 0.5067], ["C", 0.1667, 0.6667, 0.4924], ["C", 0.3333, 0.0, 0.4924], ["C", 0.1667, 0.1667, 0.4924], ["C", 0.3333, 0.5, 0.4924], ["C", 0.5, 0.8333, 0.4924], ["C", 0.5, 0.3333, 0.4924], ["C", 0.6667, 0.6667, 0.4924], ["C", 0.8333, 0.0, 0.4924], ["C", 0.6667, 0.1667, 0.4924], ["C", 0.8333, 0.5, 0.4924], ["C", 0.0, 0.8333, 0.4924], ["C", 0.0, 0.3333, 0.4924], ["Si", 0.1667, 0.6667, 0.4497], ["Si", 0.3333, 0.0, 0.4497], ["Si", 0.1667, 0.1667, 0.4497], ["Si", 0.3333, 0.5, 0.4497], ["Si", 0.5, 0.8333, 0.4497], ["Si", 0.5, 0.3333, 0.4497], ["Si", 0.6667, 0.6667, 0.4497], ["Si", 0.8333, 0.0, 0.4497], ["Si", 0.6667, 0.1667, 0.4497], ["Si", 0.8333, 0.5, 0.4497], ["Si", 0.0, 0.8333, 0.4497], ["Si", 0.0, 0.3333, 0.4497], ["C", 1.0, 0.5, 0.4356], ["C", 0.1667, 0.8333, 0.4356], ["C", 0.0, 0.0, 0.4356], ["C", 0.1667, 0.3333, 0.4356], ["C", 0.3333, 0.6667, 0.4356], ["C", 0.3333, 0.1667, 0.4356], ["C", 0.5, 0.5, 0.4356], ["C", 0.6667, 0.8333, 0.4356], ["C", 0.5, 1.0, 0.4356], ["C", 0.6667, 0.3333, 0.4356], ["C", 0.8333, 0.6667, 0.4356], ["C", 0.8333, 0.1667, 0.4356], ["Si", 1.0, 0.5, 0.3926], ["Si", 0.1667, 0.8333, 0.3926], ["Si", 0.0, 0.0, 0.3926], ["Si", 0.1667, 0.3333, 0.3926], ["Si", 0.3333, 0.6667, 0.3926], ["Si", 0.3333, 0.1667, 0.3926], ["Si", 0.5, 0.5, 0.3926], ["Si", 0.6667, 0.8333, 0.3926], ["Si", 0.5, 1.0, 0.3926], ["Si", 0.6667, 0.3333, 0.3926], ["Si", 0.8333, 0.6667, 0.3926], ["Si", 0.8333, 0.1667, 0.3926], ["C", 0.1667, 0.6667, 0.3784], ["C", 0.3333, 0.0, 0.3784], ["C", 0.1667, 0.1667, 0.3784], ["C", 0.3333, 0.5, 0.3784], ["C", 0.5, 0.8333, 0.3784], ["C", 0.5, 0.3333, 0.3784], ["C", 0.6667, 0.6667, 0.3784], ["C", 0.8333, 0.0, 0.3784], ["C", 0.6667, 0.1667, 0.3784], ["C", 0.8333, 0.5, 0.3784], ["C", 0.0, 0.8333, 0.3784], ["C", 0.0, 0.3333, 0.3784], ["H", 0.1667, 0.6667, 0.3541], ["H", 0.3333, 0.0, 0.3541], ["H", 0.1667, 0.1667, 0.3541], ["H", 0.3333, 0.5, 0.3541], ["H", 0.5, 0.8333, 0.3541], ["H", 0.5, 0.3333, 0.3541], ["H", 0.6667, 0.6667, 0.3541], ["H", 0.8333, 0.0, 0.3541], ["H", 0.6667, 0.1667, 0.3541], ["H", 0.8333, 0.5, 0.3541], ["H", 0.0, 0.8333, 0.3541], ["H", 0.0, 0.3333, 0.3541], ["Si", 0.0012, 0.4985, 0.9982], ["Si", 0.1654, 0.8333, 0.9998], ["Si", 0.9961, 0.9997, 0.001], ["Si", 0.1645, 0.3332, 0.9989], ["Si", 0.3334, 0.6643, 0.0001], ["Si", 0.3292, 0.1663, 0.9999], ["Si", 0.4983, 0.4999, 0.999], ["Si", 0.6675, 0.8356, 0.0014], ["Si", 0.4963, 0.997, 0.9987], ["Si", 0.6668, 0.3336, 0.0005], ["Si", 0.8307, 0.6645, 0.9987], ["Si", 0.8322, 0.1674, 0.0011], ["C", 0.1667, 0.6661, 0.0132], ["C", 0.3319, 0.0002, 0.0138], ["C", 0.1642, 0.1669, 0.0139], ["C", 0.3324, 0.4982, 0.0139], ["C", 0.4986, 0.8328, 0.0139], ["C", 0.4988, 0.3339, 0.0137], ["C", 0.6653, 0.666, 0.0136], ["C", 0.8315, 0.0006, 0.0155], ["C", 0.6631, 0.165, 0.0138], ["C", 0.8346, 0.5003, 0.0133], ["C", 0.9972, 0.8314, 0.0136], ["C", 0.9999, 0.3339, 0.0141], ["Si", 0.1665, 0.6663, 0.0566], ["Si", 0.3333, 0.0001, 0.0567], ["Si", 0.1663, 0.167, 0.0569], ["Si", 0.3332, 0.4995, 0.0568], ["Si", 0.4995, 0.8334, 0.057], ["Si", 0.4997, 0.3336, 0.0568], ["Si", 0.6664, 0.6663, 0.0568], ["Si", 0.8331, 0.0002, 0.0577], ["Si", 0.6656, 0.1662, 0.0569], ["Si", 0.834, 0.5003, 0.0566], ["Si", 0.9993, 0.8326, 0.0567], ["Si", 0.0003, 0.3338, 0.0568], ["C", 0.1667, 0.5, 0.0712], ["C", 0.3333, 0.8333, 0.0712], ["C", 0.1667, 1.0, 0.0712], ["C", 0.3333, 0.3333, 0.0712], ["C", 0.5, 0.6667, 0.0712], ["C", 0.5, 0.1667, 0.0712], ["C", 0.6667, 0.5, 0.0712], ["C", 0.8333, 0.8333, 0.0712], ["C", 0.6667, 1.0, 0.0712], ["C", 0.8333, 0.3333, 0.0712], ["C", 0.0, 0.6667, 0.0712], ["C", 0.0, 0.1667, 0.0712], ["Si", 0.1667, 0.5, 0.1141], ["Si", 0.3333, 0.8333, 0.1141], ["Si", 0.1667, 1.0, 0.1141], ["Si", 0.3333, 0.3333, 0.1141], ["Si", 0.5, 0.6667, 0.1141], ["Si", 0.5, 0.1667, 0.1141], ["Si", 0.6667, 0.5, 0.1141], ["Si", 0.8333, 0.8333, 0.1141], ["Si", 0.6667, 1.0, 0.1141], ["Si", 0.8333, 0.3333, 0.1141], ["Si", 0.0, 0.6667, 0.1141], ["Si", 0.0, 0.1667, 0.1141], ["C", 0.1667, 0.6667, 0.1284], ["C", 0.3333, 0.0, 0.1284], ["C", 0.1667, 0.1667, 0.1284], ["C", 0.3333, 0.5, 0.1284], ["C", 0.5, 0.8333, 0.1284], ["C", 0.5, 0.3333, 0.1284], ["C", 0.6667, 0.6667, 0.1284], ["C", 0.8333, 0.0, 0.1284], ["C", 0.6667, 0.1667, 0.1284], ["C", 0.8333, 0.5, 0.1284], ["C", 0.0, 0.8333, 0.1284], ["C", 0.0, 0.3333, 0.1284], ["Si", 0.1667, 0.6667, 0.1711], ["Si", 0.3333, 0.0, 0.1711], ["Si", 0.1667, 0.1667, 0.1711], ["Si", 0.3333, 0.5, 0.1711], ["Si", 0.5, 0.8333, 0.1711], ["Si", 0.5, 0.3333, 0.1711], ["Si", 0.6667, 0.6667, 0.1711], ["Si", 0.8333, 0.0, 0.1711], ["Si", 0.6667, 0.1667, 0.1711], ["Si", 0.8333, 0.5, 0.1711], ["Si", 0.0, 0.8333, 0.1711], ["Si", 0.0, 0.3333, 0.1711], ["C", 1.0, 0.5, 0.1853], ["C", 0.1667, 0.8333, 0.1853], ["C", 0.0, 0.0, 0.1853], ["C", 0.1667, 0.3333, 0.1853], ["C", 0.3333, 0.6667, 0.1853], ["C", 0.3333, 0.1667, 0.1853], ["C", 0.5, 0.5, 0.1853], ["C", 0.6667, 0.8333, 0.1853], ["C", 0.5, 1.0, 0.1853], ["C", 0.6667, 0.3333, 0.1853], ["C", 0.8333, 0.6667, 0.1853], ["C", 0.8333, 0.1667, 0.1853], ["Si", 1.0, 0.5, 0.2282], ["Si", 0.1667, 0.8333, 0.2282], ["Si", 0.0, 0.0, 0.2282], ["Si", 0.1667, 0.3333, 0.2282], ["Si", 0.3333, 0.6667, 0.2282], ["Si", 0.3333, 0.1667, 0.2282], ["Si", 0.5, 0.5, 0.2282], ["Si", 0.6667, 0.8333, 0.2282], ["Si", 0.5, 1.0, 0.2282], ["Si", 0.6667, 0.3333, 0.2282], ["Si", 0.8333, 0.6667, 0.2282], ["Si", 0.8333, 0.1667, 0.2282], ["C", 0.1667, 0.6667, 0.2424], ["C", 0.3333, 0.0, 0.2424], ["C", 0.1667, 0.1667, 0.2424], ["C", 0.3333, 0.5, 0.2424], ["C", 0.5, 0.8333, 0.2424], ["C", 0.5, 0.3333, 0.2424], ["C", 0.6667, 0.6667, 0.2424], ["C", 0.8333, 0.0, 0.2424], ["C", 0.6667, 0.1667, 0.2424], ["C", 0.8333, 0.5, 0.2424], ["C", 0.0, 0.8333, 0.2424], ["C", 0.0, 0.3333, 0.2424], ["H", 0.1667, 0.6667, 0.2667], ["H", 0.3333, 0.0, 0.2667], ["H", 0.1667, 0.1667, 0.2667], ["H", 0.3333, 0.5, 0.2667], ["H", 0.5, 0.8333, 0.2667], ["H", 0.5, 0.3333, 0.2667], ["H", 0.6667, 0.6667, 0.2667], ["H", 0.8333, 0.0, 0.2667], ["H", 0.6667, 0.1667, 0.2667], ["H", 0.8333, 0.5, 0.2667], ["H", 0.0, 0.8333, 0.2667], ["H", 0.0, 0.3333, 0.2667], ["O", 0.2506, 0.4041, 0.7611], ["O", 0.8565, 0.4886, 0.8404], ["Hf", 0.2743, 0.7701, 0.6905], ["O", 0.8613, 0.1905, 0.9068], ["Zn", 0.3052, 0.3038, 0.9364], ["O", 0.851, 0.4518, 0.7772], ["O", 0.3349, 0.8149, 0.7649], ["Hf", 0.2895, 0.1513, 0.8179], ["O", 0.6739, 0.3387, 0.6609], ["O", 0.0036, 0.1153, 0.863], ["Zn", 0.0597, 0.3048, 0.8805], ["O", 0.7642, 0.2077, 0.7255], ["O", 0.9451, 0.1229, 0.7754], ["O", 0.3515, 0.9598, 0.7116], ["Zn", 0.9751, 0.614, 0.7473], ["O", 0.0628, 0.4805, 0.8972], ["O", 0.5506, 0.5295, 0.7234], ["Zn", 0.3743, 0.7792, 0.8651], ["O", 0.4872, 0.6616, 0.8539], ["Hf", 0.2951, 0.623, 0.7513], ["Hf", 0.2102, 0.7714, 0.8034], ["O", 0.1022, 0.8043, 0.9023], ["O", 0.8248, 0.4987, 0.9085], ["Zn", 0.2561, 0.8065, 0.9301], ["Zn", 0.8819, 0.3606, 0.9298], ["O", 0.495, 0.0089, 0.8674], ["Hf", 0.5484, 0.0483, 0.8183], ["O", 0.5055, 0.2825, 0.9129], ["O", 0.3042, 0.3262, 0.7074], ["Zn", 0.3568, 0.5118, 0.6819], ["O", 0.6589, 0.9024, 0.908], ["O", 0.8213, 0.6568, 0.961], ["O", 0.6814, 0.9757, 0.7956], ["O", 0.1367, 0.6286, 0.7221], ["Hf", 0.4038, 0.344, 0.7471], ["O", 0.0109, 0.4947, 0.9611], ["O", 0.1583, 0.8352, 0.9627], ["Hf", 0.6767, 0.5087, 0.6904], ["O", 0.5187, 0.2302, 0.8301], ["O", 0.7961, 0.7177, 0.7101], ["Zn", 0.3736, 0.0121, 0.754], ["O", 0.0314, 0.2854, 0.705], ["O", 0.6721, 0.8466, 0.9636], ["O", 0.9422, 0.9388, 0.9102], ["Hf", 0.837, 0.0214, 0.9347], ["O", 0.5303, 0.2827, 0.7182], ["Hf", 0.517, 0.7252, 0.9315], ["O", 0.1695, 0.3389, 0.9616], ["O", 0.3256, 0.661, 0.6572], ["Zn", 0.6554, 0.9821, 0.6805], ["O", 0.8205, 0.1665, 0.6589], ["Zn", 0.9546, 0.4317, 0.8116], ["Zn", 0.2104, 0.4123, 0.8059], ["Hf", 0.0143, 0.956, 0.7675], ["O", 0.6814, 0.9258, 0.7196], ["O", 0.5698, 0.3903, 0.7769], ["O", 0.1811, 0.3376, 0.6559], ["Zn", 0.6924, 0.0683, 0.8805], ["O", 0.0615, 0.7898, 0.7736], ["O", 0.4863, 0.9888, 0.9613], ["Hf", 0.6864, 0.3138, 0.7504], ["O", 0.0649, 0.0201, 0.8132], ["O", 0.2788, 0.1405, 0.7682], ["O", 0.3077, 0.1549, 0.6598], ["Hf", 0.692, 0.6927, 0.866], ["O", 0.2569, 0.0893, 0.8629], ["O", 0.4285, 0.8205, 0.8205], ["O", 0.5023, 0.5048, 0.961], ["O", 0.3573, 0.7319, 0.9079], ["Hf", 0.1348, 0.1731, 0.687], ["O", 0.5724, 0.1266, 0.7733], ["Hf", 0.5867, 0.7661, 0.8108], ["O", 0.7497, 0.154, 0.8389], ["Zn", 0.179, 0.497, 0.9346], ["O", 0.9789, 0.9936, 0.9643], ["O", 0.7555, 0.8869, 0.843], ["O", 0.5147, 0.503, 0.6593], ["Zn", 0.4617, 0.1721, 0.8759], ["O", 0.158, 0.5629, 0.7906], ["Hf", 0.6607, 0.4824, 0.9312], ["O", 0.6749, 0.6359, 0.818], ["Hf", 0.6507, 0.7413, 0.7361], ["O", 0.8185, 0.6481, 0.6566], ["Hf", 0.9935, 0.6109, 0.8769], ["O", 0.4967, 0.9933, 0.6598], ["O", 0.9954, 0.4856, 0.6579], ["Hf", 0.8862, 0.3355, 0.6895], ["O", 0.1639, 0.7061, 0.8472], ["Zn", 0.3917, 0.4452, 0.8659], ["O", 0.4939, 0.669, 0.7708], ["O", 0.0572, 0.0468, 0.7251], ["Hf", 0.8916, 0.0934, 0.8231], ["Hf", 0.0458, 0.9553, 0.8721], ["O", 0.6203, 0.6329, 0.9104], ["O", 0.2659, 0.3841, 0.9008], ["Zn", 0.4883, 0.151, 0.9445], ["Zn", 0.4462, 0.1305, 0.6854], ["O", 0.0306, 0.318, 0.8274], ["O", 0.3264, 0.9855, 0.8093], ["O", 0.8019, 0.825, 0.7684], ["O", 0.824, 0.472, 0.7147], ["Zn", 0.8522, 0.8354, 0.6757], ["O", 0.9035, 0.7452, 0.8623], ["O", 0.3427, 0.6607, 0.9626], ["O", 0.6666, 0.337, 0.9629], ["O", 0.6793, 0.8372, 0.6575], ["Zn", 0.0633, 0.2534, 0.7455], ["Zn", 0.7434, 0.0554, 0.7544], ["O", 0.3351, 0.3573, 0.8248], ["O", 0.4018, 0.6762, 0.7117], ["O", 0.596, 0.4707, 0.8632], ["O", 0.8312, 0.1646, 0.9643], ["Zn", 0.9932, 0.8272, 0.9401], ["Hf", 0.6652, 0.446, 0.8216], ["O", 0.169, 0.8152, 0.6588], ["O", 0.0009, 0.0065, 0.657], ["O", 0.3281, 0.1701, 0.9627]]}, "structure_after_r2scan": {"lattice_angstrom": [[9.228, 5.328, 0.0], [-9.228, 5.328, 0.0], [0.0, 0.0, 44.143]], "sites_fractional": [["Si", 0.0006, 0.4985, 0.6208], ["Si", 0.1666, 0.8301, 0.6218], ["Si", 0.001, 0.0019, 0.6196], ["Si", 0.169, 0.3349, 0.6197], ["Si", 0.3323, 0.6649, 0.6206], ["Si", 0.3295, 0.1651, 0.6221], ["Si", 0.5031, 0.5003, 0.6215], ["Si", 0.6687, 0.8314, 0.6206], ["Si", 0.4989, 0.9965, 0.6215], ["Si", 0.6663, 0.3323, 0.6225], ["Si", 0.832, 0.6624, 0.6197], ["Si", 0.8329, 0.1671, 0.6206], ["C", 0.1661, 0.6652, 0.6065], ["C", 0.3331, 0.9994, 0.6078], ["C", 0.1671, 0.1666, 0.6061], ["C", 0.3367, 0.501, 0.6067], ["C", 0.5008, 0.8321, 0.6071], ["C", 0.4993, 0.3313, 0.608], ["C", 0.6672, 0.6655, 0.6061], ["C", 0.8335, 0.0007, 0.6065], ["C", 0.6649, 0.1655, 0.6076], ["C", 0.8324, 0.4965, 0.6067], ["C", 0.0003, 0.8325, 0.6074], ["C", 1.0, 0.332, 0.6065], ["Si", 0.1664, 0.6663, 0.5639], ["Si", 0.3334, 1.0, 0.5644], ["Si", 0.1669, 0.1666, 0.5636], ["Si", 0.3343, 0.5005, 0.5639], ["Si", 0.5001, 0.8331, 0.564], ["Si", 0.4999, 0.3328, 0.5645], ["Si", 0.6663, 0.6663, 0.5637], ["Si", 0.8333, 0.0004, 0.5637], ["Si", 0.666, 0.1666, 0.5642], ["Si", 0.8328, 0.4988, 0.5639], ["Si", 0.0002, 0.833, 0.5641], ["Si", 0.9997, 0.3329, 0.5638], ["C", 0.1667, 0.5, 0.5496], ["C", 0.3333, 0.8333, 0.5496], ["C", 0.1667, 1.0, 0.5496], ["C", 0.3333, 0.3333, 0.5496], ["C", 0.5, 0.6667, 0.5496], ["C", 0.5, 0.1667, 0.5496], ["C", 0.6667, 0.5, 0.5496], ["C", 0.8333, 0.8333, 0.5496], ["C", 0.6667, 1.0, 0.5496], ["C", 0.8333, 0.3333, 0.5496], ["C", 0.0, 0.6667, 0.5496], ["C", 0.0, 0.1667, 0.5496], ["Si", 0.1667, 0.5, 0.5067], ["Si", 0.3333, 0.8333, 0.5067], ["Si", 0.1667, 1.0, 0.5067], ["Si", 0.3333, 0.3333, 0.5067], ["Si", 0.5, 0.6667, 0.5067], ["Si", 0.5, 0.1667, 0.5067], ["Si", 0.6667, 0.5, 0.5067], ["Si", 0.8333, 0.8333, 0.5067], ["Si", 0.6667, 1.0, 0.5067], ["Si", 0.8333, 0.3333, 0.5067], ["Si", 0.0, 0.6667, 0.5067], ["Si", 0.0, 0.1667, 0.5067], ["C", 0.1667, 0.6667, 0.4924], ["C", 0.3333, 0.0, 0.4924], ["C", 0.1667, 0.1667, 0.4924], ["C", 0.3333, 0.5, 0.4924], ["C", 0.5, 0.8333, 0.4924], ["C", 0.5, 0.3333, 0.4924], ["C", 0.6667, 0.6667, 0.4924], ["C", 0.8333, 0.0, 0.4924], ["C", 0.6667, 0.1667, 0.4924], ["C", 0.8333, 0.5, 0.4924], ["C", 0.0, 0.8333, 0.4924], ["C", 0.0, 0.3333, 0.4924], ["Si", 0.1667, 0.6667, 0.4497], ["Si", 0.3333, 0.0, 0.4497], ["Si", 0.1667, 0.1667, 0.4497], ["Si", 0.3333, 0.5, 0.4497], ["Si", 0.5, 0.8333, 0.4497], ["Si", 0.5, 0.3333, 0.4497], ["Si", 0.6667, 0.6667, 0.4497], ["Si", 0.8333, 0.0, 0.4497], ["Si", 0.6667, 0.1667, 0.4497], ["Si", 0.8333, 0.5, 0.4497], ["Si", 0.0, 0.8333, 0.4497], ["Si", 0.0, 0.3333, 0.4497], ["C", 1.0, 0.5, 0.4356], ["C", 0.1667, 0.8333, 0.4356], ["C", 0.0, 0.0, 0.4356], ["C", 0.1667, 0.3333, 0.4356], ["C", 0.3333, 0.6667, 0.4356], ["C", 0.3333, 0.1667, 0.4356], ["C", 0.5, 0.5, 0.4356], ["C", 0.6667, 0.8333, 0.4356], ["C", 0.5, 1.0, 0.4356], ["C", 0.6667, 0.3333, 0.4356], ["C", 0.8333, 0.6667, 0.4356], ["C", 0.8333, 0.1667, 0.4356], ["Si", 1.0, 0.5, 0.3926], ["Si", 0.1667, 0.8333, 0.3926], ["Si", 0.0, 0.0, 0.3926], ["Si", 0.1667, 0.3333, 0.3926], ["Si", 0.3333, 0.6667, 0.3926], ["Si", 0.3333, 0.1667, 0.3926], ["Si", 0.5, 0.5, 0.3926], ["Si", 0.6667, 0.8333, 0.3926], ["Si", 0.5, 1.0, 0.3926], ["Si", 0.6667, 0.3333, 0.3926], ["Si", 0.8333, 0.6667, 0.3926], ["Si", 0.8333, 0.1667, 0.3926], ["C", 0.1667, 0.6667, 0.3784], ["C", 0.3333, 0.0, 0.3784], ["C", 0.1667, 0.1667, 0.3784], ["C", 0.3333, 0.5, 0.3784], ["C", 0.5, 0.8333, 0.3784], ["C", 0.5, 0.3333, 0.3784], ["C", 0.6667, 0.6667, 0.3784], ["C", 0.8333, 0.0, 0.3784], ["C", 0.6667, 0.1667, 0.3784], ["C", 0.8333, 0.5, 0.3784], ["C", 0.0, 0.8333, 0.3784], ["C", 0.0, 0.3333, 0.3784], ["H", 0.1667, 0.6667, 0.3541], ["H", 0.3333, 0.0, 0.3541], ["H", 0.1667, 0.1667, 0.3541], ["H", 0.3333, 0.5, 0.3541], ["H", 0.5, 0.8333, 0.3541], ["H", 0.5, 0.3333, 0.3541], ["H", 0.6667, 0.6667, 0.3541], ["H", 0.8333, 0.0, 0.3541], ["H", 0.6667, 0.1667, 0.3541], ["H", 0.8333, 0.5, 0.3541], ["H", 0.0, 0.8333, 0.3541], ["H", 0.0, 0.3333, 0.3541], ["Si", 0.0013, 0.4993, 0.9987], ["Si", 0.1667, 0.8347, 0.0005], ["Si", 0.9966, 0.9991, 0.0011], ["Si", 0.1648, 0.3332, 0.999], ["Si", 0.3342, 0.6656, 0.0001], ["Si", 0.3298, 0.1669, 0.0], ["Si", 0.4993, 0.5008, 0.9992], ["Si", 0.6684, 0.8376, 0.001], ["Si", 0.4968, 0.9989, 0.9987], ["Si", 0.6682, 0.3354, 0.0005], ["Si", 0.8327, 0.6665, 0.9985], ["Si", 0.8333, 0.1681, 0.0011], ["C", 0.1676, 0.6668, 0.0135], ["C", 0.3331, 0.0015, 0.0141], ["C", 0.1643, 0.1669, 0.0139], ["C", 0.3329, 0.4991, 0.0138], ["C", 0.4995, 0.8341, 0.0137], ["C", 0.4998, 0.3346, 0.0137], ["C", 0.6666, 0.668, 0.0132], ["C", 0.8324, 0.0013, 0.0154], ["C", 0.6643, 0.1663, 0.0137], ["C", 0.8352, 0.5017, 0.0134], ["C", 0.9982, 0.8322, 0.014], ["C", 0.0004, 0.3344, 0.0143], ["Si", 0.1667, 0.6662, 0.0566], ["Si", 0.3336, 0.0005, 0.0568], ["Si", 0.1662, 0.1668, 0.0568], ["Si", 0.3332, 0.4995, 0.0567], ["Si", 0.4997, 0.8336, 0.0568], ["Si", 0.4998, 0.3336, 0.0567], ["Si", 0.6667, 0.6667, 0.0566], ["Si", 0.8331, 0.0002, 0.0575], ["Si", 0.6657, 0.1664, 0.0568], ["Si", 0.834, 0.5005, 0.0566], ["Si", 0.9993, 0.8326, 0.0568], ["Si", 0.0004, 0.3337, 0.0569], ["C", 0.1667, 0.5, 0.0712], ["C", 0.3333, 0.8333, 0.0712], ["C", 0.1667, 1.0, 0.0712], ["C", 0.3333, 0.3333, 0.0712], ["C", 0.5, 0.6667, 0.0712], ["C", 0.5, 0.1667, 0.0712], ["C", 0.6667, 0.5, 0.0712], ["C", 0.8333, 0.8333, 0.0712], ["C", 0.6667, 1.0, 0.0712], ["C", 0.8333, 0.3333, 0.0712], ["C", 0.0, 0.6667, 0.0712], ["C", 0.0, 0.1667, 0.0712], ["Si", 0.1667, 0.5, 0.1141], ["Si", 0.3333, 0.8333, 0.1141], ["Si", 0.1667, 1.0, 0.1141], ["Si", 0.3333, 0.3333, 0.1141], ["Si", 0.5, 0.6667, 0.1141], ["Si", 0.5, 0.1667, 0.1141], ["Si", 0.6667, 0.5, 0.1141], ["Si", 0.8333, 0.8333, 0.1141], ["Si", 0.6667, 1.0, 0.1141], ["Si", 0.8333, 0.3333, 0.1141], ["Si", 0.0, 0.6667, 0.1141], ["Si", 0.0, 0.1667, 0.1141], ["C", 0.1667, 0.6667, 0.1284], ["C", 0.3333, 0.0, 0.1284], ["C", 0.1667, 0.1667, 0.1284], ["C", 0.3333, 0.5, 0.1284], ["C", 0.5, 0.8333, 0.1284], ["C", 0.5, 0.3333, 0.1284], ["C", 0.6667, 0.6667, 0.1284], ["C", 0.8333, 0.0, 0.1284], ["C", 0.6667, 0.1667, 0.1284], ["C", 0.8333, 0.5, 0.1284], ["C", 0.0, 0.8333, 0.1284], ["C", 0.0, 0.3333, 0.1284], ["Si", 0.1667, 0.6667, 0.1711], ["Si", 0.3333, 0.0, 0.1711], ["Si", 0.1667, 0.1667, 0.1711], ["Si", 0.3333, 0.5, 0.1711], ["Si", 0.5, 0.8333, 0.1711], ["Si", 0.5, 0.3333, 0.1711], ["Si", 0.6667, 0.6667, 0.1711], ["Si", 0.8333, 0.0, 0.1711], ["Si", 0.6667, 0.1667, 0.1711], ["Si", 0.8333, 0.5, 0.1711], ["Si", 0.0, 0.8333, 0.1711], ["Si", 0.0, 0.3333, 0.1711], ["C", 1.0, 0.5, 0.1853], ["C", 0.1667, 0.8333, 0.1853], ["C", 0.0, 0.0, 0.1853], ["C", 0.1667, 0.3333, 0.1853], ["C", 0.3333, 0.6667, 0.1853], ["C", 0.3333, 0.1667, 0.1853], ["C", 0.5, 0.5, 0.1853], ["C", 0.6667, 0.8333, 0.1853], ["C", 0.5, 1.0, 0.1853], ["C", 0.6667, 0.3333, 0.1853], ["C", 0.8333, 0.6667, 0.1853], ["C", 0.8333, 0.1667, 0.1853], ["Si", 1.0, 0.5, 0.2282], ["Si", 0.1667, 0.8333, 0.2282], ["Si", 0.0, 0.0, 0.2282], ["Si", 0.1667, 0.3333, 0.2282], ["Si", 0.3333, 0.6667, 0.2282], ["Si", 0.3333, 0.1667, 0.2282], ["Si", 0.5, 0.5, 0.2282], ["Si", 0.6667, 0.8333, 0.2282], ["Si", 0.5, 1.0, 0.2282], ["Si", 0.6667, 0.3333, 0.2282], ["Si", 0.8333, 0.6667, 0.2282], ["Si", 0.8333, 0.1667, 0.2282], ["C", 0.1667, 0.6667, 0.2424], ["C", 0.3333, 0.0, 0.2424], ["C", 0.1667, 0.1667, 0.2424], ["C", 0.3333, 0.5, 0.2424], ["C", 0.5, 0.8333, 0.2424], ["C", 0.5, 0.3333, 0.2424], ["C", 0.6667, 0.6667, 0.2424], ["C", 0.8333, 0.0, 0.2424], ["C", 0.6667, 0.1667, 0.2424], ["C", 0.8333, 0.5, 0.2424], ["C", 0.0, 0.8333, 0.2424], ["C", 0.0, 0.3333, 0.2424], ["H", 0.1667, 0.6667, 0.2667], ["H", 0.3333, 0.0, 0.2667], ["H", 0.1667, 0.1667, 0.2667], ["H", 0.3333, 0.5, 0.2667], ["H", 0.5, 0.8333, 0.2667], ["H", 0.5, 0.3333, 0.2667], ["H", 0.6667, 0.6667, 0.2667], ["H", 0.8333, 0.0, 0.2667], ["H", 0.6667, 0.1667, 0.2667], ["H", 0.8333, 0.5, 0.2667], ["H", 0.0, 0.8333, 0.2667], ["H", 0.0, 0.3333, 0.2667], ["O", 0.2754, 0.4418, 0.7608], ["O", 0.8687, 0.5182, 0.838], ["Hf", 0.3006, 0.8018, 0.6888], ["O", 0.8674, 0.1999, 0.9077], ["Zn", 0.3202, 0.3193, 0.9375], ["O", 0.8854, 0.4792, 0.7716], ["O", 0.3583, 0.852, 0.7656], ["Hf", 0.3031, 0.1785, 0.8182], ["O", 0.6659, 0.3341, 0.6609], ["O", 0.0226, 0.1634, 0.8604], ["Zn", 0.0759, 0.3272, 0.8848], ["O", 0.7578, 0.2156, 0.7246], ["O", 0.9656, 0.1439, 0.7727], ["O", 0.3737, 0.9917, 0.7108], ["Zn", 0.994, 0.6442, 0.7432], ["O", 0.0741, 0.4983, 0.8982], ["O", 0.5555, 0.5536, 0.7208], ["Zn", 0.3873, 0.8059, 0.8649], ["O", 0.5033, 0.6917, 0.8534], ["Hf", 0.3195, 0.6621, 0.7511], ["Hf", 0.2269, 0.8017, 0.8036], ["O", 0.1083, 0.8001, 0.9057], ["O", 0.8274, 0.5015, 0.9072], ["Zn", 0.2699, 0.8184, 0.932], ["Zn", 0.8831, 0.3688, 0.9296], ["O", 0.5103, 0.0332, 0.8682], ["Hf", 0.5643, 0.079, 0.8182], ["O", 0.5052, 0.2923, 0.9135], ["O", 0.3075, 0.3389, 0.7088], ["Zn", 0.3714, 0.5291, 0.6832], ["O", 0.6787, 0.9003, 0.9048], ["O", 0.826, 0.6606, 0.9607], ["O", 0.7033, 0.0112, 0.7944], ["O", 0.1644, 0.665, 0.7215], ["Hf", 0.4227, 0.3742, 0.7475], ["O", 0.0102, 0.4956, 0.9616], ["O", 0.1625, 0.8387, 0.9637], ["Hf", 0.6827, 0.5186, 0.6901], ["O", 0.5279, 0.2571, 0.8314], ["O", 0.8137, 0.7263, 0.7119], ["Zn", 0.3944, 0.0436, 0.7528], ["O", 0.0319, 0.2875, 0.7057], ["O", 0.6734, 0.8527, 0.963], ["O", 0.9781, 0.9843, 0.9083], ["Hf", 0.8461, 0.0277, 0.9345], ["O", 0.5468, 0.3132, 0.7184], ["Hf", 0.521, 0.7318, 0.9313], ["O", 0.1697, 0.3382, 0.9617], ["O", 0.3296, 0.6646, 0.6578], ["Zn", 0.6645, 0.9866, 0.6793], ["O", 0.8231, 0.1698, 0.6585], ["Zn", 0.9744, 0.4733, 0.8089], ["Zn", 0.2359, 0.4514, 0.806], ["Hf", 0.0273, 0.9761, 0.7671], ["O", 0.7172, 0.9485, 0.7178], ["O", 0.5959, 0.429, 0.7766], ["O", 0.1803, 0.3393, 0.6562], ["Zn", 0.7066, 0.0829, 0.88], ["O", 0.078, 0.8138, 0.7738], ["O", 0.4864, 0.9925, 0.9611], ["Hf", 0.7052, 0.3413, 0.7501], ["O", 0.0762, 0.0428, 0.8138], ["O", 0.2969, 0.1731, 0.7691], ["O", 0.3144, 0.1632, 0.6597], ["Hf", 0.7027, 0.7258, 0.8685], ["O", 0.2573, 0.1054, 0.8627], ["O", 0.4529, 0.8542, 0.8206], ["O", 0.5034, 0.5052, 0.9612], ["O", 0.3781, 0.7601, 0.9076], ["Hf", 0.1464, 0.1802, 0.6868], ["O", 0.5849, 0.1617, 0.7747], ["Hf", 0.6132, 0.8011, 0.8104], ["O", 0.7629, 0.181, 0.8392], ["Zn", 0.1789, 0.5022, 0.937], ["O", 0.9771, 0.9882, 0.9642], ["O", 0.7886, 0.9232, 0.8434], ["O", 0.5168, 0.5052, 0.6591], ["Zn", 0.4619, 0.1837, 0.8766], ["O", 0.1878, 0.6005, 0.7909], ["Hf", 0.6696, 0.4919, 0.9314], ["O", 0.6944, 0.6696, 0.8198], ["Hf", 0.6688, 0.7621, 0.7356], ["O", 0.8221, 0.6538, 0.6567], ["Hf", 0.0045, 0.6312, 0.8778], ["O", 0.4969, 0.9885, 0.6596], ["O", 0.9949, 0.4872, 0.6575], ["Hf", 0.8908, 0.3385, 0.689], ["O", 0.1759, 0.7289, 0.8472], ["Zn", 0.4051, 0.4727, 0.867], ["O", 0.5168, 0.702, 0.771], ["O", 0.0732, 0.0512, 0.7243], ["Hf", 0.9085, 0.1329, 0.8204], ["Hf", 0.0421, 0.9887, 0.8664], ["O", 0.626, 0.6403, 0.9115], ["O", 0.2845, 0.4124, 0.9028], ["Zn", 0.4918, 0.1588, 0.9449], ["Zn", 0.4711, 0.1599, 0.684], ["O", 0.0413, 0.3468, 0.8198], ["O", 0.3406, 0.0133, 0.8109], ["O", 0.8149, 0.847, 0.7692], ["O", 0.8364, 0.4839, 0.7121], ["Zn", 0.8614, 0.8415, 0.6766], ["O", 0.9105, 0.7654, 0.866], ["O", 0.3444, 0.6641, 0.9623], ["O", 0.6701, 0.3413, 0.9628], ["O", 0.6832, 0.8362, 0.6577], ["Zn", 0.0939, 0.2872, 0.7454], ["Zn", 0.7683, 0.0788, 0.7521], ["O", 0.3507, 0.3858, 0.8255], ["O", 0.4302, 0.715, 0.7117], ["O", 0.6069, 0.4999, 0.8644], ["O", 0.8342, 0.1647, 0.9644], ["Zn", 0.009, 0.8437, 0.939], ["Hf", 0.6737, 0.4758, 0.8234], ["O", 0.1749, 0.8236, 0.6587], ["O", 0.0055, 0.0121, 0.6573], ["O", 0.3291, 0.1717, 0.9628]]}, "definitions": "The barrier for holes is the channel's valence edge less the insulator's, and that for electrons is the insulator's conduction edge less the channel's. By our own rule, the glass's valence edge passes over one filled level for every 20 anions, which in oxides usually puts it 0.2 to 0.7 eV under the highest, and with nitrogen can put it further. Its conduction edge passes over up to as many empty levels that are spread over fewer than ten atoms.", "run_times": ["r²SCAN and HSE06 on the channel's crystal (8 atoms): 8 s on 16 vCPUs (Intel Xeon).", "melt, quench and vibrations of the glass with PET-MAD, 6 runs (115 atoms): 2,592 to 3,859 s each on 4 vCPUs (AMD EPYC).", "r²SCAN relaxation of the glass in the DFT code, 6 runs (115 atoms): 152 to 586 s each on 16 vCPUs (AMD EPYC, Intel Xeon).", "levels of the glass in the DFT code, once with HSE06 and twice with dielectric-dependent PBE0, 6 runs (115 atoms): 566 to 1,072 s each on 16 vCPUs (AMD EPYC, Intel Xeon).", "melt and quench of the insulator on the channel with PET-MAD, 10 runs (285 atoms): 854 to 1,776 s each on 16 vCPUs (AMD EPYC, Intel Xeon).", "r²SCAN relaxation of the stack in the DFT code, 10 runs (381 atoms): 291 to 664 s each on 16 vCPUs (Intel Xeon)."]}